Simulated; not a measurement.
{"formula": "RuIr2", "space_group": "P-3m1", "property": "Bader charges", "method": {"name": "r²SCAN, with Bader's analysis of the density", "program": "our DFT code", "known_error": "In our tests on over 100 crystals, our DFT code's and VASP's mean charges of an element differed by 0.01 e in the median, and by about 0.3 e at most, in perchlorates, where our DFT code's match a calculation with all the electrons."}, "notes": ["A Bader charge is not an oxidation state: in a salt it's usually smaller, and in an alloy it also counts how the atoms share the space.", "Our own script averages the atoms' charges, and gives any maximum of the density on a bond between two like atoms of a non-metal or metalloid to those atoms.", "Electrons between the atoms, as in an electride, count as an atom's unless the density has a maximum there.", "The values leave out spin–orbit coupling."], "structure": {"cell": {"a": 2.701, "c": 6.635}, "sites": [["Ru", "1a", 0, 0, 0], ["Ir", "2d", "1/3", "2/3", 0.328]], "relaxed_in": "r²SCAN", "starting_structure": "a calculated one from the Alexandria database"}, "values": {"mean_charges_e": {"Ru": 0.24, "Ir": -0.12}, "mean_basin_volumes_Å3": {"Ru": 12.9, "Ir": 14.5}}, "ground_state": {"method": "r²SCAN", "program": "our DFT code", "energy_above_hull_meV_per_atom": 23, "magnetic_order": "none"}, "run_times": {"this_property": ["Our DFT code, r²SCAN single point with Bader charges (3 atoms, 4,608 k-points): 13 s on 4 vCPUs (AMD EPYC)."]}}